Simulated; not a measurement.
{"formula": "AsS5F", "space_group": "P1", "property": "dielectric response", "method": {"name": "r²SCAN perturbation theory for the field, and r²SCAN+rVV10 finite displacements for the vibrations, at 0 K", "program": "dft", "known_error": "In our tests against measurements, in r²SCAN, electronic permittivities of main-group and closed-shell compounds were typically 4% too high (65 crystals), and static ones under 20 were 4% off (85, mostly measured at room temperature)."}, "notes": ["In our tests on crystals that have gaps under 1.5 eV and no Pb or Bi, the electronic permittivity was up to 40% off.", "The indices and the reflectance, at normal incidence, hold well below the gap and above the vibrations, and the polarisability is by Clausius and Mossotti's relation. A single permittivity is a mean over directions, and the single index and the reflectance follow from the mean electronic permittivity. The principal indices are listed lowest first, and the birefringence is their spread.", "Tensors have x along a and y in the plane of a and b, and a Born tensor is that of the atom at its site's listed position, with a row for each direction of the field. An element's sites are numbered in the structure's order.", "The listed frequencies are harmonic, at Γ and transverse, with each degenerate set given once. Stability away from Γ wasn't calculated.", "The static permittivity is for a cell that keeps its shape, so it leaves out any part from a piezoelectric strain.", "The remaining notes are on the crystal's structure and ground state.", "The gap in r²SCAN+rVV10 is typically 20 to 30% too narrow, by our tests."], "caution": "Some of these results are doubtful; see the notes after them.", "structure": {"cell": {"a": 4.471, "b": 4.631, "c": 8.088, "alpha": 104.14, "beta": 88.26, "gamma": 100.81}, "sites": [["As", "1a", 0, 0, 0], ["S", "1a", 0.0301, 0.2191, 0.7771], ["S", "1a", 0.0584, 0.71, 0.3356], ["S", "1a", 0.3819, 0.7096, 0.5149], ["S", "1a", 0.6662, 0.4283, 0.3858], ["S", "1a", 0.7462, 0.5144, 0.869], ["F", "1a", 0.375, 0.9183, -0.0148]], "relaxed_in": "r²SCAN+rVV10", "starting_structure": "a calculated one from the Alexandria database"}, "values": {"static_permittivity": 6.27, "electronic_permittivity": 5.39, "ionic_permittivity": 0.87, "refractive_index": 2.32, "principal_refractive_indices": [2.018, 2.352, 2.565], "birefringence": 0.547, "reflectance_below_the_gap": 0.158, "electronic_polarisability_Å3_per_formula_unit": 22.6, "static_permittivity_tensor": [[6.84, -0.57, 0.14], [-0.57, 7.28, -0.21], [0.14, -0.21, 4.69]], "electronic_permittivity_tensor": [[6.29, -0.47, 0.12], [-0.47, 5.81, 0.07], [0.12, 0.07, 4.08]], "born_charges_e": [{"site": "As", "mean": 2.26, "tensor": [[2.28, -0.5, 0.12], [-0.05, 2.97, -0.99], [0.3, -0.21, 1.54]]}, {"site": "S1", "mean": -0.68, "tensor": [[-0.31, 0.2, -0.39], [0.15, -1.15, 1.06], [0.13, -0.01, -0.58]]}, {"site": "S2", "mean": -0.17, "tensor": [[-0.09, 0.1, 0.01], [0.2, -0.15, -0.07], [0.14, -0.06, -0.28]]}, {"site": "S3", "mean": 0.06, "tensor": [[0.18, -0.04, 0.1], [-0.17, -0.05, 0.15], [0.31, 0.02, 0.04]]}, {"site": "S4", "mean": 0.1, "tensor": [[0.02, -0.03, -0.04], [-0.01, 0.08, -0.02], [-0.42, 0.07, 0.18]]}, {"site": "S5", "mean": -0.22, "tensor": [[0.5, -0.1, 0], [-0.56, -0.77, -0.17], [-0.17, 0.09, -0.4]]}, {"site": "F", "mean": -1.34, "tensor": [[-2.57, 0.38, 0.19], [0.44, -0.94, 0.04], [-0.28, 0.1, -0.5]]}], "infrared_active_frequencies_cm-1": [32, 55, 55, 79, 96, 131, 148, 192, 219, 224, 244, 307, 369, 405, 410, 493, 521, 554], "permittivity_that_each_adds": [0.03, 0.0, 0.02, 0.01, 0.02, 0.19, 0.04, 0.09, 0.0, 0.02, 0.08, 0.1, 0.11, 0.0, 0.0, 0.0, 0.0, 0.15], "other_optical_frequencies_cm-1": [], "highest_polar_longitudinal_frequency_cm-1": 574}, "ground_state": {"method": "r²SCAN+rVV10", "program": "dft", "energy_above_hull_meV_per_atom": 101, "magnetic_order": "none"}, "notes_on_the_results": {"notes": ["The least direct gap is only 1.46 eV in r²SCAN+rVV10, whose gaps are usually too narrow, so the electronic permittivity and the figures that grow with it may be too large. In our tests r²SCAN's ε∞ was 7% above measurement in GaAs, but 29% in Cu₂O, whose band edge has d states.", "Of the 0.87 that the ions add to the mean permittivity, 0.19 comes from the vibration at 131 cm⁻¹ (kinetic energy 45% S, 36% F and 19% As), 0.15 from that at 554 cm⁻¹ (81% F and 18% As) and 0.11 from that at 369 cm⁻¹ (68% S and 30% As). The polar vibrations' mean frequency, weighted by what each adds and taken over inverse squares, is 164 cm⁻¹. That leaves out those under 55 cm⁻¹, which together add only 0.03.", "The lowest optical vibration's kinetic energy is 85% S and 12% As, and the highest one's 81% F and 18% As."]}, "run_times": {"this_property": ["r²SCAN+rVV10 finite-difference Γ-point phonons with their ground state (7 atoms, 168 k-points): 2.3 min on 16 vCPUs (Intel Xeon).", "r²SCAN DFPT permittivity and Born charges with their ground state (7 atoms, 168 k-points, further k-points of its own for the field's response): 42 s on 16 vCPUs (Intel Xeon).", "Together these used 48 vCPU-minutes."]}}